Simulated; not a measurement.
{"formula": "Ba3Sr4Ag4", "space_group": "Immm", "property": "magnetic ground state among collinear orders", "method": {"name": "r²SCAN", "program": "dft", "known_error": "On metals with no moment on V to Ni or in an f shell in our tests, it told rightly whether a magnet has a net moment or is an antiferromagnet in 4 of 7, gave moments to 7 of 18 that have no magnetic order, and made weak magnets' moments several times too large. Its competing phases and elements may have used any of our builds. Put on one zero, their energies agreed within 0.13 meV per atom in nine of ten, but about one magnetic run in fifty ended in another state."}, "notes": ["The moments are spins alone, and a site's is that within a sphere whose radius is about 0.4 of its atom's shortest bond.", "A label such as Ba1 counts that element's sites, in the structure's order.", "The polarisation is averaged over about 0.1 eV.", "r²SCAN can give a metal moments that are too large, or that the real one lacks, and can choose the wrong order."], "caution": "Some of these results are doubtful; see the notes after them.", "values": {"magnetic_order": "ferromagnetic", "kind_of_order_is_decided_in_this_method": false, "net_moment_μB_per_formula_unit": 0.12, "magnetisation_T": 0.003, "site_moments_μB": {"Ba1": 0.08}, "spin_polarisation_at_fermi_level_percent": 2, "list_of_orders": [{"order": "weak moments", "energy_meV_per_magnetic_atom": 0}, {"order": "no moments", "energy_meV_per_magnetic_atom": 29}]}, "structure": {"cell": {"a": 4.473, "b": 10.184, "c": 19.076}, "sites": [["Ba", "2a", 0, 0, 0], ["Ba", "4j", 0.5, 0, 0.4001], ["Sr", "8l", 0, 0.3137, 0.3287], ["Ag", "4h", 0, 0.2091, 0.5], ["Ag", "4i", 0, 0, 0.2542]], "relaxed_in": "r²SCAN", "starting_structure": "a calculated one from the Alexandria database"}, "ground_state": {"method": "r²SCAN", "program": "dft", "energy_above_hull_meV_per_atom": 60}, "notes_on_the_results": {"notes": ["By their coarse meshes of k-points, the list's energies can be several meV off.", "The magnetic order is undecided, since no order with opposed spins was tried. The values are for parallel spins.", "This is the lowest state found from two collinear starts. The list's distances and energies, per magnetic atom, are from rougher runs with fewer k-points, on the structure relaxed from parallel spins. With the two compared states relaxed and with the full k-points, the best other state, which has no moments, lies 22 meV per magnetic atom higher. The atoms that count as magnetic here are 1/3 of the Ba."]}}